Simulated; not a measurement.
{"formula": "BaNiC2", "space_group": "Amm2", "property": "Seebeck coefficient against doping and temperature", "of": {"carriers": "electrons"}, "method": {"name": "Boltzmann equation at a constant relaxation time, on r²SCAN's bands with spin–orbit coupling", "program": "The DFT code and BoltzTraP2 26.3.1", "known_error": "In our tests on 18 doped crystals with gaps under 1 eV in r²SCAN, it missed 76 measured coefficients by 24 μV/K in the median, and nine in ten by under 100."}, "notes": ["BoltzTraP2 interpolated the bands from 581 k-points that symmetry leaves distinct, and misses further points near the edges by about 1 meV.", "Each mass is that of one parabolic band with as many electrons and the same conductivity or Seebeck coefficient. Those are of the electrons alone, and count the undoped crystal's own among them.", "The values without an axis are for grains of all orientations side by side.", "While one sign of carrier conducts, the coefficient depends on how the relaxation time changes with energy, and not on its length. The second set of values has scattering in proportion to the density of states, which in doped crystals missed measurements by more, nearly always falling short, and sometimes had the wrong sign.", "Doping only moves the Fermi level in the static crystal's bands, which is crude at 10²¹ per cm³. Phonon drag and polarons are left out, and whether the crystal can be so doped or so heated isn't calculated.", "The remaining notes are on the crystal's structure and ground state.", "In an intermetallic compound, boride, carbide or silicide of a transition metal, the gap in r²SCAN can be too wide as well as too narrow."], "caution": "Some of these results are doubtful; see the notes after them.", "values": {"net_doping_per_cm3": [1e+18, 1e+19, 1e+20, 1e+21], "seebeck_coefficient_microvolt_per_K": {"300 K": [-639, -457, -264, -93], "600 K": [-102, -261, -334, -155], "900 K": [-82, -106, -253, -195]}, "seebeck_coefficient_with_scattering_by_density_of_states_microvolt_per_K": {"300 K": [-546, -388, -209, -77], "600 K": [66, -90, -286, -124], "900 K": [-1, -20, -171, -157]}, "seebeck_coefficient_by_axis_microvolt_per_K": {"a": {"300 K": [-651, -459, -266, -94], "600 K": [-366, -422, -342, -157], "900 K": [-328, -335, -345, -200]}, "b": {"300 K": [-645, -457, -264, -95], "600 K": [-233, -349, -340, -156], "900 K": [-166, -187, -291, -195]}, "c": {"300 K": [-615, -454, -261, -87], "600 K": [148, -35, -316, -149], "900 K": [124, 102, -110, -189]}}, "conductivity_over_relaxation_time_1e18_per_ohm_m_s": {"300 K": [0.024, 0.23, 2.3, 22], "600 K": [0.39, 0.46, 2.3, 22], "900 K": [2.2, 2.3, 3.2, 21]}, "conductivity_over_relaxation_time_by_axis_1e18_per_ohm_m_s": {"a": {"300 K": [0.025, 0.24, 2.4, 24], "600 K": [0.29, 0.41, 2.4, 24], "900 K": [1.6, 1.7, 3.1, 23]}, "b": {"300 K": [0.027, 0.27, 2.6, 26], "600 K": [0.37, 0.48, 2.6, 26], "900 K": [2.2, 2.3, 3.5, 25]}, "c": {"300 K": [0.019, 0.18, 1.8, 17], "600 K": [0.51, 0.48, 1.7, 16], "900 K": [2.8, 2.8, 2.9, 15]}}, "undoped_seebeck_coefficient_microvolt_per_K": {"300 K": -77, "600 K": -81, "900 K": -79}, "undoped_seebeck_coefficient_with_scattering_by_density_of_states_microvolt_per_K": {"300 K": 290, "600 K": 83, "900 K": 1}, "undoped_seebeck_coefficient_by_axis_microvolt_per_K": {"a": {"300 K": -450, "600 K": -355, "900 K": -327}, "b": {"300 K": -298, "600 K": -215, "900 K": -164}, "c": {"300 K": 275, "600 K": 167, "900 K": 127}}, "undoped_conductivity_over_relaxation_time_1e18_per_ohm_m_s": {"300 K": 0.0045, "600 K": 0.39, "900 K": 2.2}, "undoped_conductivity_over_relaxation_time_by_axis_1e18_per_ohm_m_s": {"a": {"300 K": 0.0033, "600 K": 0.28, "900 K": 1.6}, "b": {"300 K": 0.0041, "600 K": 0.37, "900 K": 2.2}, "c": {"300 K": 0.006, "600 K": 0.51, "900 K": 2.9}}, "undoped_carriers_of_each_sign_per_cm3": {"300 K": 1e+17, "600 K": 9.6e+18, "900 K": 5.9e+19}, "fermi_level_above_the_conduction_band_bottom_eV": {"300 K": [-0.13, -0.07, 0.0, 0.1], "600 K": [-0.19, -0.17, -0.07, 0.08], "900 K": [-0.2, -0.19, -0.14, 0.05]}, "conductivity_mass_in_electron_masses": {"300 K": [1.2, 1.2, 1.2, 1.3], "600 K": [1.3, 1.3, 1.3, 1.3], "900 K": [1.3, 1.3, 1.3, 1.3]}, "seebeck_mass_in_electron_masses": {"300 K": [3.5, 3.5, 3.5, 3.3], "600 K": [3.3, 3.3, 3.3, 3.2], "900 K": [3.2, 3.2, 3.2, 3.1]}, "highest_power_factor_over_relaxation_time_1e10_W_per_m_K2_s": {"300 K": 22, "600 K": 52, "900 K": 81}, "doping_at_that_power_factor_per_cm3": {"300 K": 4e+20, "600 K": 1e+21, "900 K": 1e+21}, "seebeck_coefficient_at_that_power_factor_microvolt_per_K": {"300 K": -151, "600 K": -155, "900 K": -195}, "gap_of_these_bands_eV": 0.35}, "structure": {"cell": {"a": 4.395, "b": 4.628, "c": 6.192}, "sites": [["Ba", "2a", 0, 0, 0], ["Ni", "2b", 0.5, 0, 0.3761], ["C", "4e", 0.5, 0.1431, 0.6822]], "relaxed_in": "r²SCAN", "starting_structure": "a calculated one from the Alexandria database"}, "ground_state": {"method": "r²SCAN", "program": "dft", "energy_above_hull_meV_per_atom": 51, "magnetic_order": "none"}, "notes_on_the_results": {"notes": ["The undoped crystal's own electrons and holes change the coefficient by 10 μV/K or more up to 10¹⁸ per cm³ at 300 K, up to 10¹⁹ at 600 K and up to 10²⁰ at 900 K, and the second set's often at heavier doping and lower temperature too. Those values hang on the gap, and on giving electrons and holes the same relaxation time. r²SCAN usually makes a gap too narrow. HSE06 gives these bands a gap of 0.77 eV.", "The bands have a gap of 0.35 eV, against a gap of 0.42 eV without spin–orbit coupling.", "Within 0.3 eV of their bottom, the conduction bands have minima at a point near k = (0.5, 0.36, 0.36) (4 valleys, in one spin–orbit branch), at a point near k = (0.5, 0.37, 0.42) (4 valleys, in one spin–orbit branch, 0.03 eV higher), at a point near k = (0.35, 0, 1) (2 valleys, in one spin–orbit branch, 0.20 eV higher), at a point near k = (0.35, 0, 1) (2 valleys, in one spin–orbit branch, 0.24 eV higher) and further off at other points. Here k is in the reciprocal axes of the conventional cell. Valleys with a barrier of under 15 meV between them count as one. Where the coupling parts the spins, a valley that is named for a point may lie beside it.", "The undoped values hang on the gap, and the coefficient above all on the assumption that electrons and holes have the same relaxation time. At 300, 600 and 900 K the two sets disagree even in its sign, so the bands alone don't settle it.", "The highest power factor is sought among the dopings of 10¹⁷ to 10²¹ per cm³ that give the coefficient the carriers' own sign, and leave the Fermi level within 0.5 eV of the gap. At 600 and 900 K it is still rising at one of those limits.", "The remaining notes are on the crystal's structure and ground state.", "Another structure of this formula, one from our own calculations in space group P4/nmm, lies 22 meV per atom below the crystal."]}, "run_times": {"this_property": ["r²SCAN+SOC single point with band energies, 3 runs (4 atoms, 320 k-points): from 9 s (bands at 108 k-points) to 12 s (bands at 220 k-points) on 16 vCPUs (AMD EPYC), summing to 31 s.", "BoltzTraP2, band interpolation and Boltzmann transport (4 atoms, 10 bands, 581 irreducible k-points): 13 s on 4 vCPUs (Intel Xeon).", "BoltzTraP2, band interpolation and search for valleys (4 atoms, 10 bands, 581 irreducible k-points): 6 s on 4 vCPUs (Intel Xeon).", "Together these used 9.5 vCPU-minutes."]}}